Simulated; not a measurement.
{"formula": "Zr2MnSi2", "space_group": "P4/mbm", "property": "electric field gradients and quadrupole couplings", "method": {"name": "r²SCAN", "program": "dft", "known_error": "In our tests on 74 crystals, none a known magnet or with a U, 83 quadrupole couplings lay typically 10% from the measured ones, but small ones can be far off, and in four salts with nearly degenerate d orbitals Fe's Mössbauer splittings were mostly 1.6 to 3 times too large."}, "notes": ["The gradients are for atoms at rest. Vzz is the tensor's principal value of largest size. A coupling is the size of eQVzz/h, for the isotope's tabulated quadrupole moment Q (Stone, IAEA, INDC(NDS)-0833, 2021).", "The gradients are those of the magnetic state, whose order, uneven filling of the orbitals or slight distortion can give a site a gradient or an asymmetry that the structure's symmetry forbids. Where it makes a site's atoms differ, the largest is given. An NQR line leaves out the hyperfine field of that order, which would split it.", "The remaining notes are on the crystal's structure and ground state.", "r²SCAN can give a metal moments that are too large, or that the real one lacks, and can choose the wrong order."], "caution": "Some of these results are doubtful; see the notes after them.", "values": {"sites": {"Zr": {"Vzz_1e21_V_per_m2": -2.52, "asymmetry": 0.88, "isotope": "91Zr", "quadrupole_coupling_size_MHz": 10.7, "highest_NQR_line_MHz": 2.89}, "Mn": {"Vzz_1e21_V_per_m2": -0.69, "asymmetry": 0.0, "Vzz_axis": "along c", "isotope": "55Mn", "quadrupole_coupling_size_MHz": 5.54, "highest_NQR_line_MHz": 1.66}, "Si": {"Vzz_1e21_V_per_m2": -2.27, "asymmetry": 0.57}}}, "structure": {"cell": {"a": 6.608, "c": 3.91}, "sites": [["Zr", "4g", 0.1742, 0.6742, 0], ["Mn", "2b", 0, 0, 0.5], ["Si", "4h", 0.3721, 0.8721, 0.5]], "relaxed_in": "r²SCAN", "starting_structure": "a calculated one from the Alexandria database"}, "ground_state": {"method": "r²SCAN", "program": "dft", "energy_above_hull_meV_per_atom": 70, "magnetic_order": "ferromagnetic"}, "notes_on_the_results": {"notes": ["By Löwdin's projections, Mn's d orbitals hold 5.63 electrons, and dxy + dx²−y² − (dxz + dyz)/2 − dz² is −0.01, with z along the axis of Vzz. These counts move charge from anions to cations, so they compare only between sites with like neighbours, and to about 0.03 electron. A positive imbalance makes Vzz more positive, but uneven p orbitals, which aren't counted, often outweigh it.", "At Zr and Si, a coarser mesh of k-points may change the gradient by up to a quarter, or by 0.04 × 10²¹ V/m² where it is small.", "Where the asymmetry is near 1, Vzz's sign and axis say little.", "The remaining notes are on the crystal's structure and ground state.", "Another structure of this formula, one built by analogy with a form of Zr₂CoSi₂, in space group C2/m, lies 25 meV per atom below the crystal."]}, "run_times": {"this_property": ["r²SCAN single point with electric field gradients, 2 runs (10 atoms, spin-polarised): 20 s (1,078 k-points) and 28 s (2,268 k-points) on 16 vCPUs (AMD EPYC).", "r²SCAN single point (10 atoms, 504 k-points, spin-polarised): 96 s on 4 vCPUs (Intel Xeon).", "Together these used 19 vCPU-minutes."]}}